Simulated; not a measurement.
{"formula": "Co13Ga3", "space_group": "Amm2", "property": "magnetic ground state among collinear orders", "method": {"name": "r²SCAN", "program": "dft", "known_error": "On metals of V to Ni other than oxides and halides in our tests, it told rightly whether a magnet has a net moment or is an antiferromagnet in 82 of 96, made strong magnets' net moments 14% too large on average, and gave moments to 13 of 22 that have no magnetic order. Its competing phases and elements may have used one too. Put on one zero, their energies agreed within 0.13 meV per atom in nine of ten, but about one magnetic run in fifty ended in another state."}, "notes": ["The moments are spins alone, and a site's is that within a sphere whose radius is about 0.4 of its atom's shortest bond.", "A label such as Co1 counts that element's sites, in the structure's order.", "Moments that are too large can reverse the polarisation's sign, as they do in iron.", "r²SCAN puts the magnetic metals Cr, Fe and Co too low in energy beside many of their compounds, so one that has been made can seem unstable, most of all where that element is among its competing phases.", "In our tests r²SCAN made most magnetic metals' net moments too large, a few by over half. A weak moment can be several times too large, and even a large one may not be real."], "caution": "Some of these results are doubtful; see the notes after them.", "structure": {"cell": {"a": 7.211, "b": 6.969, "c": 7.226}, "sites": [["Co", "2a", 0, 0, 0], ["Co", "2a", 0, 0, 0.4825], ["Co", "2b", 0.5, 0, -0.0007], ["Co", "4c", 0.2445, 0, 0.2344], ["Co", "4d", 0, 0.2475, 0.2408], ["Co", "4e", 0.5, 0.2454, 0.7353], ["Co", "8f", 0.2462, 0.2485, 0.4912], ["Ga", "2b", 0.5, 0, 0.4721], ["Ga", "4c", 0.2451, 0, 0.7475]], "relaxed_in": "r²SCAN", "starting_structure": "a calculated one from the Alexandria database"}, "values": {"magnetic_order": "ferromagnetic", "kind_of_order_is_decided_in_this_method": true, "net_moment_μB_per_formula_unit": 21.42, "magnetisation_T": 1.38, "site_moments_μB": {"Co1": 1.86, "Co2": 1.86, "Co3": 1.81, "Co4": 1.89, "Co5": 1.77, "Co6": 1.64, "Co7": 1.68, "Ga1": -0.04, "Ga2": -0.05}, "spin_polarisation_at_fermi_level_percent": -35, "list_of_orders": [{"order": "parallel spins", "energy_meV_per_magnetic_atom": 0}, {"order": "spins opposed in none of the Co1–Co4 pairs at 2.45 Å, none of the Co1–Co5 pairs at 2.45 Å, none of the Co2–Co5 pairs at 2.45 Å, all of the Co3–Co6 pairs at 2.46 Å and all of the Co3–Co4 pairs at 2.51 Å", "energy_meV_per_magnetic_atom": 71}, {"order": "spins opposed in none of the Co1–Co4 pairs at 2.45 Å, none of the Co1–Co5 pairs at 2.45 Å, none of the Co2–Co5 pairs at 2.45 Å, all of the Co3–Co6 pairs at 2.46 Å and none of the Co3–Co4 pairs at 2.51 Å", "energy_meV_per_magnetic_atom": 81}, {"order": "spins opposed in all of the Co1–Co4 pairs at 2.45 Å, none of the Co1–Co5 pairs at 2.45 Å, none of the Co2–Co5 pairs at 2.45 Å, none of the Co3–Co6 pairs at 2.46 Å and all of the Co3–Co4 pairs at 2.51 Å", "energy_meV_per_magnetic_atom": 154}]}, "ground_state": {"method": "r²SCAN", "program": "dft", "energy_above_hull_meV_per_atom": 49}, "notes_on_the_results": {"notes": ["By their coarse meshes of k-points, the list's energies can be several meV off.", "The polarisation is averaged over about 0.1 eV, and is negative since it favours the minority spin.", "This is the lowest state found from 48 collinear starts. The list's distances and energies, per Co, are from rougher runs with fewer k-points, on the structure relaxed from parallel spins. The list leaves out further states, from +113 up."]}}